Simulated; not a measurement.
{"formula": "K3Sn(HF2)F6", "space_group": "C2/c", "property": "dielectric response", "method": {"name": "r²SCAN perturbation theory, at 0 K", "program": "dft", "known_error": "In our tests against measurements, in r²SCAN, electronic permittivities of main-group and closed-shell compounds were typically 4% too high (65 crystals), but no tested crystal was molecular or hydrogen-bonded."}, "notes": ["The indices and the reflectance, at normal incidence, hold well below the gap and above the vibrations, and the polarisability is by Clausius and Mossotti's relation. A single permittivity is a mean over directions, and the single index and the reflectance follow from the mean electronic permittivity. The principal indices are listed lowest first, and the birefringence is their spread.", "Tensors have x along a and y in the plane of a and b, and a Born tensor is that of the atom at its site's listed position, with a row for each direction of the field. An element's sites are numbered in the structure's order.", "The listed frequencies are harmonic, at Γ and transverse, with each degenerate set given once, and a negative one is imaginary. Stability away from Γ wasn't calculated.", "The values leave out spin–orbit coupling.", "The remaining notes are on the crystal's structure and ground state.", "The gap of a halide in r²SCAN is typically 25 to 35% too narrow, by our tests."], "caution": "Some of these results are doubtful; see the notes after them.", "values": {"static_permittivity": null, "electronic_permittivity": 1.91, "ionic_permittivity": null, "refractive_index": 1.38, "principal_refractive_indices": [1.376, 1.376, 1.393], "birefringence": 0.018, "reflectance_below_the_gap": 0.026, "electronic_polarisability_Å3_per_formula_unit": 11.6, "static_permittivity_tensor": null, "electronic_permittivity_tensor": [[1.94, 0, -0.01], [0, 1.89, 0], [-0.01, 0, 1.89]], "born_charges_e": [{"site": "K1", "mean": 1.18, "tensor": [[1.21, 0, 0.05], [0, 1.18, 0], [0, 0, 1.14]]}, {"site": "K2", "mean": 1.17, "tensor": [[1.22, 0.04, -0.01], [-0.03, 1.15, -0.03], [0.01, -0.02, 1.15]]}, {"site": "Sn", "mean": 3.48, "tensor": [[3.46, 0, -0.12], [0, 3.42, 0], [-0.08, 0, 3.55]]}, {"site": "H", "mean": 0.89, "tensor": [[1.9, 0.29, 0.05], [0.29, 0.43, 0], [0.05, 0.02, 0.35]]}, {"site": "F1", "mean": -0.96, "tensor": [[-0.79, 0, 0.01], [0, -1.39, 0], [0, 0, -0.71]]}, {"site": "F2", "mean": -0.95, "tensor": [[-0.84, 0, 0.04], [0, -1.28, 0], [0.03, 0, -0.74]]}, {"site": "F3", "mean": -0.99, "tensor": [[-0.82, 0, -0.14], [0, -0.77, -0.01], [-0.13, 0.01, -1.39]]}, {"site": "F4", "mean": -1.03, "tensor": [[-1.5, -0.1, -0.01], [-0.11, -0.81, 0.02], [-0.01, 0.01, -0.77]]}, {"site": "F5", "mean": -0.97, "tensor": [[-1.38, 0.01, 0.14], [0.01, -0.75, 0.02], [0.13, 0.02, -0.79]]}], "infrared_active_frequencies_cm-1": [-14, 66, 70, 72, 90, 95, 98, 103, 106, 110, 133, 139, 139, 144, 156, 165, 170, 177, 184, 196, 212, 231, 239, 239, 252, 252, 260, 477, 486, 526, 546, 553, 567, 1163, 1194, 1343, 1343, 1415, 1551], "permittivity_that_each_adds": null, "other_optical_frequencies_cm-1": [-24, 45, 56, 64, 74, 75, 78, 92, 106, 107, 107, 118, 130, 144, 147, 148, 165, 171, 185, 190, 195, 209, 239, 243, 248, 260, 261, 285, 468, 477, 528, 556, 558, 566, 655, 658], "highest_polar_longitudinal_frequency_cm-1": 1698}, "structure": {"cell": {"a": 8.911, "b": 13.764, "c": 6.835, "beta": 86.55}, "sites": [["K", "4e", 0, 0.1502, 0.25], ["K", "8f", 0.2196, 0.3988, 0.2865], ["Sn", "4e", 0, 0.6798, 0.25], ["H", "4a", 0, 0, 0], ["F", "4e", 0, 0.5369, 0.25], ["F", "4e", 0, 0.8231, 0.25], ["F", "8f", 0.0365, 0.3179, 0.0335], ["F", "8f", 0.1249, 0.0149, 0.0046], ["F", "8f", 0.2181, 0.3168, 0.6794]], "relaxed_in": "r²SCAN", "starting_structure": "a measured one from the Crystallography Open Database"}, "ground_state": {"method": "r²SCAN", "program": "dft", "energy_above_hull_meV_per_atom": 0, "magnetic_order": "none"}, "notes_on_the_results": {"notes": ["The static permittivity is too unsure to count as a result. A polar vibration, at 14i cm⁻¹, is too near zero to tell whether the crystal would distort, since for such a vibration a real frequency under 27 cm⁻¹ can't be told from an imaginary one. From the electrons and the real vibrations alone, the static permittivity would be 5.49 along b, and from 5.10 to 6.03 in the plane of a and c, with a mean of 5.54.", "The lowest optical vibration's kinetic energy is 58% F and 37% K, and the highest one's 97% H.", "By site, the lowest vibration's kinetic energy is 28% K1, 21% F2, 16% F3 and 13% F4.", "A proton lies in a short hydrogen bond, which harmonic vibrations describe poorly.", "The structure's symmetry forbids piezoelectricity."]}, "run_times": {"this_property": ["r²SCAN DFPT Γ-point phonons, permittivity and Born charges with their ground state (26 atoms, 24 k-points, further k-points of its own for the field's response): 53 s on 16 vCPUs (AMD EPYC)."]}}